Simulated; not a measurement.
{"formula": "ScCo3C", "space_group": "Pm-3m", "property": "dilute substitutional solute", "of": {"solute": "Al"}, "method": {"name": "r²SCAN supercell, relaxed in a fixed cell and corrected for its strain", "program": "dft", "known_error": "In pure non-magnetic metals, plain r²SCAN missed 22 measured heats of solution by 0.13 eV on average and up to 0.5, 32 changes of volume by 0.6 Å³ and up to 3.8, with transition metals' the worst, and 18 bindings with a vacancy by 0.07 eV and up to 0.2, and all three heats at saturation were 0.3 to 0.7 eV too high; no compound was checked; no magnet was checked in this functional."}, "notes": ["One atom of Al took the place of one of Sc or Co or C in a ferromagnetic supercell of 60 atoms that repeats every 9.4 Å, and the atoms were relaxed in the fixed cell. Each of three unlike sites was calculated.", "The remaining notes are on the crystal's structure and ground state.", "r²SCAN puts the magnetic metals Cr, Fe and Co too low in energy beside many of their compounds, so one that has been made can seem unstable, most of all where that element is among its competing phases.", "r²SCAN can give a metal moments that are too large, or that the real one lacks, and can choose the wrong order."], "values": {"replaces": "Sc", "heat_of_solution_from_its_element_eV": -0.38, "chemical_potential_of_the_replaced_atom_for_that_heat_from_its_element_eV": -0.83, "heat_of_solution_at_saturation_eV": 0.7, "change_of_volume_Å3_per_solute_atom": -6.0}, "structure": {"cell": {"a": 3.833}, "sites": [["Sc", "1a", 0, 0, 0], ["Co", "3c", 0, 0.5, 0.5], ["C", "1b", 0.5, 0.5, 0.5]], "relaxed_in": "r²SCAN", "starting_structure": "a calculated one from the Materials Project"}, "ground_state": {"method": "r²SCAN", "program": "dft", "energy_above_hull_meV_per_atom": 84, "magnetic_order": "ferromagnetic"}, "notes_on_the_results": {"notes": ["Its heat of solution on Sc is −0.38 eV, counted from fcc Al (space group Fm-3m), so dissolving it gives off heat. By these energies the host lies above a mixture of other phases, and so can't grow in equilibrium. The conditions that those would set stand in for its growth, with a chemical potential, counted from the element at 0 K, of −0.83 eV for Sc. The heat would be 0.48 eV on Co and 1.95 eV on C. At saturation the heat on Sc is 0.70 eV, with chemical potentials, counted from the elements at 0 K, of −1.07 eV for Al and −0.83 eV for Sc, in equilibrium with elemental Co, solid ScCo₂ from the Materials Project and solid CoAl from the Materials Project. The higher the heat at saturation, the less dissolves. The host lies 84 meV per atom above its competing phases of other formulas, and is taken as level with them for the chemical potentials, which is a convention: setting them by the host and some of those phases could move a heat by many times that much.", "With the Al on Sc, relaxing moves the nearest atoms: 12 Co by 0.07 Å inwards. The Al stays on the site, and as nearest neighbours has 12 Co at 2.64 Å. By the cell's stress and the host's bulk modulus, each atom of Al would shrink the crystal by 6.0 Å³, or 54% of a mean atom's volume. For the fixed cell's strain, 0.02 eV has been taken off its energy there. The Al has next to no moment. It changes the crystal's net moment by −0.09 μB.", "On Co the Al would change the volume by +5.0 Å³, and has 2 C at 2.04 Å. On C it would change the volume by +19.2 Å³, and has 6 Co at 2.18 Å.", "No site between the atoms was calculated. Each cell was relaxed again after the Al had been pushed 0.3 Å off its place, so that no symmetry could hold it. That gained no more than 0.02 eV. A lower form may still have been missed. Zero-point motion and the entropy of vibrations are left out."]}, "run_times": {"this_property": ["Choice of a supercell: 2 s on 16 vCPUs (AMD EPYC).", "r²SCAN single point, 3 runs (5 atoms, 2,592 k-points, spin-polarised): 81 to 93 s each on 4 vCPUs (Intel Xeon), summing to 4.5 min.", "r²SCAN single point, 3 runs (60 atoms, 6×6×6 k-mesh, spin-polarised): 3.1 to 14 min each on 16 vCPUs, summing to 26 min.", "r²SCAN relaxation in a fixed cell, 9 runs (60 atoms, 3×3×3 k-mesh, spin-polarised): from 42 s to 5.8 min (both of those: 4 steps) on 16 vCPUs, summing to 24 min.", "Together these used 14 vCPU-hours.", "Its runs, timed or not, include those on the perfect crystal, but not any shared ones behind its elements' energies and its competing phases."]}}